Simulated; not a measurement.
{"film": "amorphous In–Si–Zn oxide (In:Si:Zn = 3:1:2)", "atoms_in_a_cell": {"In": 30, "Si": 10, "Zn": 20, "O": 85}, "method": "Plane-wave PAW calculations in our DFT code, on periodic amorphous cells of 52 to 72 metal atoms, which a learned potential quenched and r²SCAN relaxed. The other methods are single points there, and the nuclei are at rest. DD-PBE0 has 1/ε∞ of exact exchange, and HISS is a double range-separated hybrid. DD-RSH-CAM has Thomas and Fermi's range here, counting any filled outer d shells, which isn't fitted to ε(q) as the published method's is. In the gaps that share is 0.282 and that range 1.27 Å⁻¹, while for ε∞ DD-PBE0's share is 1.11 over r²SCAN's ε∞ of the cell. The structures are from the one k-point (¼, ¼, ¼), and the levels and masses from a 2×2×2 mesh that includes Γ. Permittivities are by perturbation theory, with the field on a shifted 2×2×2 mesh in r²SCAN, and at that one k-point in DD-PBE0, which lowered a hybrid's ε∞ by 1% in a cell of InGaZnO₄. The middle of the smooth cutoff is at 540 eV, or 510 in the hybrids and 570 in TASK, and the ageing's trials were at 330.", "film's_making": "The film is modelled by 6 cubic and periodic cells of 145 atoms, with no surface and no hydrogen of their own. They're fully oxidised (In at +3, Si at +4, Zn at +2), so no cation dopes them, and they have no carriers. A learned potential cooled each from a melt, at 30 K/ps from 1,900 to 700 K, at no pressure. Its cations began mixed at random, and cells so small can't show whether they would separate. r²SCAN relaxed the cells to zero pressure, though a cube keeps a shear stress, mostly of 1 to 2 GPa, and aged them: it put a vacancy (neutral, and +2) or a proton at each O, or a hydride beside each metal atom, relaxed, undid that and relaxed again, and kept forms that were over 0.04 eV lower with no O–O or metal–metal bond. A wider search can still find lower ones. A sputtered or ALD film isn't made so, and its structure may differ.", "definitions": "The gap is from the highest filled level to the lowest empty one. The former is a localised tail state, so it isn't a Tauc gap. An edge's zero is the electrostatic potential within 0.5 Å of the O nuclei, less the free atom's, as a mean. It depends on the PAW datasets, so only changes between films in one method mean anything. Those aren't band offsets, since the zero moves with O's neighbours, as a core level does. The mass is the mean of three at the conduction band's minimum, with no carriers. The ions' part is harmonic and at fixed strain, and one soft mode can raise it greatly, so a film's is its cells' median. A metal atom is bonded to each O within 2.65 Å for In, 2.15 Å for Si and 2.5 Å for Zn. The number of atoms that a state is spread over is the inverse of the sum of their shares' squares. Bragg strength is the mean of the three largest |⟨exp(ik·r)⟩|², and crystal-like atoms are counted by Steinhardt's q₆, each for the more ordered of the cations and the anions. A cell that passed 0.35 or 25% was dropped.", "known_errors": "The following tests are of the same methods in amorphous In–Ga–Zn oxides, and not in this film. In one cell of InGaZnO₄, Γ alone gave gaps within 0.05 eV (1.1%) of this mesh's in r²SCAN, TASK, HSE06, PBE0, DD-RSH-CAM and G₀W₀, and finer meshes raised r²SCAN's ε∞ by 0.4%. G₀W₀'s gap there, at Γ, was 21% wider from HSE06 than from r²SCAN. Before any ageing, eight cells of InGaZnO₄ that were three times as large had mean gaps at Γ 11 ± 4% narrower in r²SCAN and 7 ± 2% in HSE06 than eight of 168 atoms (with standard errors). So the gap isn't converged in size, probably since a larger cell holds a deeper tail state. In r²SCAN those cells were 1.3 ± 0.8% denser, and their mean bonds 0.1 to 0.2% longer. For ten cells drawn at random across the films, r²SCAN in VASP (at 600 eV, with its own PAW datasets) gave gaps at Γ 1.2 to 2.7% narrower than our DFT code's, and pressures of 0.8 to 1.1 GPa, which our DFT code's stiffnesses turn into 0.8 to 1.2% more volume. With harder datasets, at 750 eV and Γ alone, one of them had −0.6 GPa.", "lab_check": "Measured amorphous oxides with Sn, Si or Mg were compared with the nearest of our films, or with a mean of two. Films with W, Al, Hf or any other added cation weren't checked, nor were any masses, edges or permittivities. Four densities, of In–Si and In–Sn oxides, were 7.2% off in r²SCAN (root mean square), and their changes by 60% of the measured ones, which misses our bars of 5 and 50%. In–Si's three were 5 to 9% too high and In–Sn's 4% too low, but they were measured in different ways. With no bar set, ours were 16 and 21% denser than an ALD Sn–Zn oxide and SnO₂ from solution. The peaks of nine In–O, Sn–O and Zn–O bond lengths were 0.8% off (root mean square), within our bar of 2%. Against six measured gaps of oxides with Sn or Mg, HSE06's were 17 to 45% too narrow (31% on average), which misses our bar of 15%, r²SCAN's 63% and TASK's 36%, while DD-RSH-CAM's were on average 18% too wide. HISS's and DD-PBE0's were 12 and 15% off, either way (root mean squares). No method gave the changes from film to film better than guessing none, though the papers' ways of reading a gap differ by about as much as their films do. A measured gap is an extrapolated onset, which leaves out the tail states that set these.", "cell": 6, "structure_in_r²SCAN": {"cube's_side_Å": 12.1843, "positions_Å": ["In 3.660 11.426 0.817", "In 5.236 3.245 3.380", "In 10.524 7.889 10.808", "In 10.089 1.712 8.134", "In 10.980 2.833 5.191", "In 0.138 3.988 2.339", "In 7.627 0.671 5.226", "In 0.566 0.570 1.516", "In 6.933 6.766 11.555", "In 11.351 4.785 8.392", "In 10.652 9.588 4.463", "In 2.410 1.065 4.127", "In 5.739 11.829 7.839", "In 2.032 4.215 5.323", "In 4.394 9.212 9.927", "In 12.169 7.442 2.208", "In 0.946 9.609 11.846", "In 10.149 5.037 12.150", "In 1.820 10.217 3.131", "In 2.781 5.706 8.048", "In 4.627 8.488 6.982", "In 7.898 8.451 8.934", "In 1.174 8.806 8.712", "In 1.119 2.215 7.560", "In 12.177 2.715 11.193", "In 4.865 10.227 4.086", "In 6.564 3.670 0.431", "In 4.772 2.657 6.728", "In 3.636 8.167 0.745", "In 1.532 7.978 5.704", "Si 1.134 5.945 10.807", "Si 3.886 4.820 10.939", "Si 11.008 7.572 7.310", "Si 2.990 5.327 2.271", "Si 10.102 5.466 3.469", "Si 7.595 9.635 5.906", "Si 9.680 0.817 2.521", "Si 8.177 11.728 9.742", "Si 0.526 12.116 9.786", "Si 6.093 5.684 5.648", "Zn 8.032 10.546 2.991", "Zn 8.938 6.906 5.700", "Zn 10.479 10.588 7.929", "Zn 7.130 6.296 2.776", "Zn 6.545 0.663 2.151", "Zn 5.953 5.397 8.468", "Zn 8.152 3.765 6.790", "Zn 3.395 1.580 9.927", "Zn 2.683 11.190 6.609", "Zn 8.633 5.019 9.636", "Zn 8.431 3.234 3.245", "Zn 8.848 1.676 11.832", "Zn 4.086 6.982 4.078", "Zn 9.177 8.144 1.607", "Zn 9.876 10.870 0.255", "Zn 3.548 2.290 0.739", "Zn 6.686 2.288 9.254", "Zn 6.710 9.590 0.453", "Zn 0.064 12.049 5.644", "Zn 5.878 0.488 11.430", "O 9.380 3.737 8.393", "O 10.358 5.866 10.140", "O 6.992 2.072 3.823", "O 5.748 0.897 6.198", "O 0.638 12.018 3.657", "O 3.082 5.321 3.893", "O 10.107 6.253 7.485", "O 5.213 6.371 6.872", "O 8.460 9.447 4.546", "O 3.158 9.723 11.495", "O 11.106 9.700 11.595", "O 11.516 1.426 6.601", "O 10.316 2.133 3.229", "O 0.658 2.551 0.987", "O 9.002 6.644 3.569", "O 5.262 5.134 11.757", "O 8.430 8.263 10.920", "O 0.214 4.916 11.666", "O 5.430 8.345 11.667", "O 5.516 4.209 5.328", "O 10.822 8.673 8.536", "O 7.312 7.504 1.325", "O 11.887 2.813 9.120", "O 2.818 0.904 2.022", "O 10.700 0.053 1.500", "O 10.886 10.820 6.062", "O 1.837 0.708 6.198", "O 8.273 0.934 8.856", "O 0.310 0.568 11.274", "O 1.049 10.548 9.887", "O 3.918 0.710 11.555", "O 6.453 3.599 7.883", "O 6.420 11.482 3.578", "O 5.816 11.355 0.710", "O 4.244 5.133 9.375", "O 6.951 2.141 11.169", "O 11.655 5.916 3.620", "O 11.331 12.128 8.896", "O 0.764 3.003 4.085", "O 8.048 4.936 11.691", "O 7.637 5.542 6.119", "O 4.104 10.545 7.769", "O 3.653 2.593 4.698", "O 1.511 10.964 1.150", "O 1.551 8.278 1.160", "O 8.958 2.103 6.167", "O 5.979 6.620 4.324", "O 10.180 4.574 2.063", "O 2.859 3.536 7.253", "O 3.139 11.228 4.556", "O 2.390 6.147 6.134", "O 3.577 8.508 5.088", "O 6.021 9.322 5.580", "O 3.683 3.949 1.835", "O 10.691 7.955 5.770", "O 4.886 1.487 8.699", "O 3.844 9.739 2.263", "O 2.719 5.956 11.343", "O 5.903 8.859 8.639", "O 8.846 12.014 11.187", "O 8.412 1.314 1.579", "O 9.659 4.356 4.579", "O 1.420 9.733 6.861", "O 8.411 10.004 1.229", "O 6.533 11.507 9.851", "O 0.414 7.243 7.456", "O 10.179 2.994 11.634", "O 0.671 7.546 10.615", "O 8.813 10.458 8.980", "O 10.698 8.963 2.545", "O 10.589 7.015 0.655", "O 3.149 7.920 8.620", "O 1.153 5.306 9.296", "O 7.256 6.371 9.411", "O 1.733 0.847 9.101", "O 6.959 4.387 2.408", "O 5.483 2.147 1.459", "O 3.303 3.313 11.100", "O 9.147 12.030 3.717", "O 0.733 8.686 3.960", "O 1.447 5.544 1.845", "O 0.133 4.011 6.589", "O 3.970 6.632 2.023", "O 8.154 8.443 6.872", "O 7.601 11.130 6.554"], "greatest_shear_stress_from_being_held_cubic_GPa": 1.3}, "network_in_r²SCAN": {"percent_of_atoms_by_their_number_of_bonds": {"In": {"5": 40, "6": 60}, "Si": {"4": 100}, "Zn": {"4": 80, "5": 20}, "O": {"2": 1, "3": 54, "4": 45}}, "bonds'_quartiles_Å": {"In–O": [2.105, 2.171, 2.248], "Si–O": [1.623, 1.631, 1.653], "Zn–O": [1.948, 1.99, 2.06]}, "percent_of_linked_polyhedra_that_share": {"a corner": 80, "an edge": 20, "a face": 0}, "radius_of_a_cell's_widest_void_to_the_nuclei_Å": 2.4, "Bragg_strength": 0.15, "percent_of_crystal-like_atoms": 0, "mean_Bader_charges_e": {"In": 1.95, "Si": 3.31, "Zn": 1.33, "O": -1.39}}, "edge_states_in_HSE06": {"highest_filled": {"atoms_that_it_is_spread_over": 9, "percent_on": {"In": 3, "Si": 0, "Zn": 17, "O": 80}}, "lowest_empty": {"atoms_that_it_is_spread_over": 115, "percent_on": {"In": 33, "Si": 3, "Zn": 12, "O": 52}}}, "warnings_on_these_values": ["permittivities: soft_polar_mode", "DD-PBE0's ε∞: coarse_field_mesh"], "values": {"gap, in eV": {"r²SCAN": 1.38, "TASK": 2.26, "HSE06": 2.5, "HISS": 3.37, "DD-PBE0": 3.51, "DD-RSH-CAM": 4.32}, "valence edge against a reference at the O atoms, in eV": {"r²SCAN": -10.06, "TASK": -10.51, "HSE06": -10.9, "HISS": -11.87, "DD-PBE0": -11.54, "DD-RSH-CAM": -12.38}, "conduction edge against a reference at the O atoms, in eV": {"r²SCAN": -8.68, "TASK": -8.25, "HSE06": -8.4, "HISS": -8.5, "DD-PBE0": -8.03, "DD-RSH-CAM": -8.06}, "electron's effective mass, in m₀": {"r²SCAN": 0.266, "TASK": 0.321, "HSE06": 0.286}, "optical permittivity ε∞": {"r²SCAN": 3.96, "DD-PBE0": 3.56}, "ions' part of the static permittivity": {"r²SCAN": 9.8}, "density, in g/cm³": {"r²SCAN": 5.87}, "mean In–O bond, in Å": {"r²SCAN": 2.19}, "mean Si–O bond, in Å": {"r²SCAN": 1.636}, "mean Zn–O bond, in Å": {"r²SCAN": 2.014}, "mean number of bonds of In": {"r²SCAN": 5.6}, "mean number of bonds of Si": {"r²SCAN": 4.0}, "mean number of bonds of Zn": {"r²SCAN": 4.2}, "mean number of bonds of O": {"r²SCAN": 3.44}}, "ageing_in_r²SCAN": {"trials": 530, "distinct_lower_forms_found,_summed_over_their_rounds": 4, "lower_forms_taken": 1, "each_cell's_fall_in_energy_eV": [0.14], "like_trials_afterwards_at_random_sites": 24, "falls_of_over_0.04_eV_in_those": []}, "note_on_the_runs": "A run of the ageing, or of its test, holds up to about 50 relaxations, of which only the longest gives the steps and atoms below. A figure in a warning there is one run's.", "run_times": ["anneals by molecular dynamics, and relaxations with a learned potential, and not DFT, 3 runs (145 atoms): 80 to 894 s each on one shared H100.", "r²SCAN relaxation of the atoms and the volume, in our DFT code, 2 runs (145 atoms): 26 to 67 s each on 16 vCPUs (AMD EPYC, Intel Xeon).", "rough r²SCAN relaxations that age the cell, in our DFT code, 177 runs (144 to 146 atoms): 176 to 1,269 s each on 8 vCPUs (AMD EPYC, Intel Xeon).", "r²SCAN relaxations of the ageing's lower forms, in our DFT code (145 atoms): 61 s on 16 vCPUs (AMD EPYC 9755).", "permittivities by perturbation theory, in r²SCAN and then DD-PBE0, in our DFT code (145 atoms): 62 s on one H100.", "single points in r²SCAN, TASK, HSE06, HISS, DD-PBE0, DD-RSH-CAM, with the search for lower states, in our DFT code (145 atoms): 149 s on one H100.", "effective masses by perturbation theory, in r²SCAN, TASK and HSE06, in our DFT code (145 atoms): 21 s on one H100.", "r²SCAN relaxations that test the cell's ageing, in our DFT code (145 atoms): 1,807 s on 16 vCPUs (Intel Xeon)."]}